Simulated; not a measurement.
{"formula": "EuNiAl9", "space_group": "P6_3/mmc", "property": "electric field gradients and quadrupole couplings", "method": {"name": "r²SCAN", "program": "our DFT code", "known_error": "In our tests on 74 crystals, none a known magnet or with a U, 83 quadrupole couplings lay typically 10% from the measured ones, but small ones can be far off, and in four salts with nearly degenerate d orbitals Fe's Mössbauer splittings were mostly 1.6 to 3 times too large."}, "notes": ["The gradients are for atoms at rest. Vzz is the tensor's principal value of largest size. A coupling is the size of eQVzz/h, for the isotope's tabulated quadrupole moment Q (Stone, IAEA, INDC(NDS)-0833, 2021). A site's number counts its element's sites in the structure's order.", "Spin–orbit coupling is left out, which can move the gradients at and beside Eu. In our tests it moved some heavy elements' by next to nothing, and Bi's in Bi₂Se₃ by over half.", "The gradient at Ni is less sure than the known error says. In our repeats of gradients over 0.3 × 10²¹ V/m² that passed our other checks, our DFT code's and VASP's sizes differed by over a quarter at 17 of 48 sites of Ni and 12 of 44 of Ir, against 4% of all others.", "We haven't compared a gradient at Eu with measurement, so the known error doesn't cover it.", "The gradients are those of the magnetic state, whose order, uneven filling of the orbitals or slight distortion can give a site a gradient or an asymmetry that the structure's symmetry forbids. Where it makes a site's atoms differ, the largest is given. An NQR line leaves out the hyperfine field of that order, which would split it.", "The remaining notes are on the crystal's structure and ground state.", "r²SCAN puts Eu's filled 4f levels too high, which narrows the gap of a compound of divalent Eu or closes it, and its volume can be 5% too small.", "r²SCAN can choose the wrong magnetic order in a metal."], "caution": "Some of these results are doubtful; see the notes after them.", "values": {"sites": {"Eu": {"Vzz_1e21_V_per_m2": -4.47, "asymmetry": 0.0, "isotope": "151Eu", "quadrupole_coupling_size_MHz": 97.5, "highest_NQR_line_MHz": 29.3}, "Ni": {"Vzz_1e21_V_per_m2": 0.04, "asymmetry": 0.91, "isotope": "61Ni", "quadrupole_coupling_size_MHz": 0.174, "highest_NQR_line_MHz": 0.098}, "Al1": {"Vzz_1e21_V_per_m2": 1.78, "asymmetry": 0.03, "Vzz_axis": "at right angles to c", "isotope": "27Al", "quadrupole_coupling_size_MHz": 6.32, "highest_NQR_line_MHz": 1.9}, "Al2": {"Vzz_1e21_V_per_m2": -0.98, "asymmetry": 0.87, "Vzz_axis": "towards a neighbouring Ni", "isotope": "27Al", "quadrupole_coupling_size_MHz": 3.49, "highest_NQR_line_MHz": 0.942}}}, "structure": {"cell": {"a": 7.492, "c": 7.975}, "sites": [["Eu", "2b", 0, 0, 0.25], ["Ni", "2c", "1/3", "2/3", 0.25], ["Al", "6h", 0.5234, 0.0468, 0.25], ["Al", "12k", 0.2091, 0.4182, 0.0158]], "relaxed_in": "r²SCAN", "starting_structure": "a guess, made by putting other elements into another crystal's structure, and relaxing or resizing it with learned potentials"}, "ground_state": {"method": "r²SCAN", "program": "our DFT code", "energy_above_hull_meV_per_atom": 6, "magnetic_order": "antiferromagnetic", "kind_of_order_is_decided_in_this_method": false}, "notes_on_the_results": {"notes": ["At Al2, a coarser mesh of k-points changes the gradient by 6%.", "By Löwdin's projections, Al1's p orbital along the axis of Vzz holds 0.65 electrons, and the two across it 0.72 each on average; Al2's p orbital along the axis of Vzz holds 0.78 electrons, and the two across it 0.71 each on average. These counts move charge from anions to cations, so they compare only between sites with like neighbours, and to about 0.03 electron. In our tests an imbalance of under 0.2 electron followed the gradient poorly.", "At Eu and Ni, a coarser mesh of k-points may change the gradient by up to a quarter, or by 0.04 × 10²¹ V/m² where it is small.", "Where the asymmetry is near 1, Vzz's sign and axis say little.", "The remaining notes are on the crystal's structure and ground state.", "The magnetic order is undecided, since the lowest states are too close to rank with confidence."]}, "run_times": {"this_property": ["Our DFT code, r²SCAN single point with electric field gradients, 2 runs (44 atoms, spin-polarised): 57 s (72 k-points) and 99 s (144 k-points) on 16 vCPUs (Intel Xeon).", "Our DFT code, r²SCAN single point (44 atoms, 168 k-points, spin-polarised): 3.8 min on 16 vCPUs (Intel Xeon).", "Together these used 1.7 vCPU-hours."]}}